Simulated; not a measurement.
{"formula": "NaTa3O8", "space_group": "Ibam", "property": "point defect", "of": {"defect": "Ti on Ta's site", "site": ["Ta", "8j", 0.2395, 0.2628, 0]}, "method": {"name": "HSE06 supercell at one k-point, with the atoms held where r²SCAN left them after a search in PBEsol, and corrected for its size", "program": "VASP 6.6.1, with our DFT code for the band gap and the permittivities, and pydefect 0.10.1 for the correction"}, "notes": ["Where Ti has a partly filled d or f shell, its levels are less sure, since its structures and spins come from semilocal functionals, and a hybrid too can misplace such a shell.", "This Ti has no valence electron left to give once the defect's charge is −1, so at +1 the further holes are on the host's atoms. Only the nearest neighbours are listed, so longer bonds may be left out.", "In such a compound of Ta, HSE06's gap may be too wide as well as too narrow, and the levels' depths err with it.", "The remaining notes are on the crystal's structure and ground state.", "A real form can lie above another if it is made at high pressure or temperature. DFT can also misrank two forms, as r²SCAN puts rutile above anatase, and hcp Co above bcc.", "In a wide-gap oxide of Ti, V, Nb, Ta, Mo or W, the gap in r²SCAN is typically 0 to 15% below the measured edge of absorption, by our tests."], "caution": "Some of these results are doubtful; see the notes after them.", "values": {"host_band_gap_eV": 4.23, "stable_charges": [1, -1], "transition_levels": [{"charges": "+1/-1", "above_valence_band_eV": 1.21, "below_conduction_band_eV": 3.02}]}, "structure": {"cell": {"a": 7.244, "b": 10.411, "c": 7.024}, "sites": [["Na", "4a", 0, 0, 0.25], ["Ta", "4b", 0.5, 0, 0.25], ["Ta", "8j", 0.2395, 0.2628, 0], ["O", "8j", 0.0112, 0.8272, 0], ["O", "8j", 0.115, 0.4298, 0], ["O", "16k", 0.1947, 0.358, 0.2968]], "relaxed_in": "r²SCAN", "starting_structure": "a measured one from the Crystallography Open Database"}, "ground_state": {"method": "r²SCAN", "program": "our DFT code", "energy_above_hull_meV_per_atom": 8, "magnetic_order": "none"}, "notes_on_the_results": {"notes": ["Charges from +1 to −1 were calculated, in a supercell of 96 atoms whose images lie 10.1 Å apart. There, at one mean-value k-point, away from Γ, VASP relaxed ten defect structures with PBEsol, and then, with r²SCAN, the best at each charge that the defect held. A relaxation stops, often at its first step in the second functional, once it is predicted to gain under 4 meV more in the first or 8 meV in the second, and that gain is counted. One that runs out of steps may have up to 50 meV left. The size correction (after Kumagai and Oba) uses a static permittivity of 22 to 74 by axis. Of two sites it is on the one that is lowest at a charge of −1, by 0.31 eV in PBEsol. Its other charges were started only there, and on another site its levels may differ.", "VASP then ran HSE06 on four of the defect's structures and on the perfect cell, with the atoms held. Those are the states that were stable in r²SCAN or might become so, with any other spin that lay lowest in PBEsol but that neither of the two could hold, and the hybrid hasn't tested any other charge. The valence-band top is the perfect cell's highest level, moved by r²SCAN's step from its k-point to the true top, and the gap of 4.2 eV is HSE06's by our DFT code. These values leave out spin–orbit coupling, which hardly changes the ground state's gap.", "As the Fermi level rises through the gap, the defect's charge goes from +1 to −1. (+1/−1) lies 1.21 eV above the valence-band top and 3.02 eV below the conduction-band bottom. It takes more than one electron at once (negative U), and there the charge 0 lies 0.46 eV higher.", "Counting from the valence-band top, the study from r²SCAN's energies, in the same gap, has (+1/−1) at 1.10 eV.", "At a charge of −1, it has 7 O at 1.90 to 2.52 Å, where Ta had 7 O at 1.93 to 2.33 Å. At a charge of +1, it has 6 O at 1.83 to 2.29 Å, where Ta had 7 O at 1.93 to 2.33 Å (of which 1 O is now 2.82 Å away), and lies 0.3 Å off the site, and one O atom has moved 0.9 Å off its site, and two O have formed a bond of 1.50 Å.", "At a charge of +1, HSE06 leaves a force of 1.2 eV/Å, net of any in the perfect cell, on an atom, so that state might gain up to some tenths of an eV by relaxing.", "The remaining notes are on the crystal's structure and ground state.", "The crystal lies 8 meV per atom above another structure of this formula, one built by analogy with a form of LiTa₃O₈, in space group C2/c."], "on_the_method": {"known_error": "Only two deep acceptors' levels were checked, which were 0.06 and 0.13 eV deeper than measured."}}, "run_times": {"this_property": ["Our DFT code, r²SCAN single point (24 atoms, 48 k-points): 17 s on 4 vCPUs (Intel Xeon Platinum 8488C).", "Our DFT code, HSE06 single point with band energies (24 atoms, 3×3×3 k-mesh, bands at 3 k-points): 69 s on 16 vCPUs (Intel Xeon).", "Our DFT code, r²SCAN single point with band energies (24 atoms, 4×4×4 k-mesh, bands at 4 k-points): 18 s on 4 vCPUs (Intel Xeon).", "Our DFT code, r²SCAN DFPT Γ-point phonons, permittivity and Born charges with their ground state (24 atoms, 48 k-points, further k-points of its own for the field's response): 2.7 min on 4 vCPUs (Intel Xeon 6975P-C).", "pydefect, finite-size charge corrections, 21 runs: 2 to 4 s each on 4 vCPUs (AMD EPYC), summing to 55 s.", "Its runs, timed or not, include those on the perfect crystal, and the semilocal search for the defect's structures."]}}